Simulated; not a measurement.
{"material": "amorphous In₆₆Sn₃₄ oxide", "nominal_atomic_percent": {"In": 24.72, "O": 62.55, "Sn": 12.73}, "how_its_cells_were_made": "The learned potential PET-MAD-S 1.6 cooled 6 melts of about 98 atoms (starting temperature 3600 to 4200 K) at 80 to 92 K/ps, with its pressure corrected to DFT's, to 45% of their starting temperature, and then to 300 K in a few ps. VASP, in r²SCAN+rVV10 without spin, then relaxed each glass's atoms and volume at 0 K. Springs kept the hot anions from pairing. So fast a quench leaves more disorder than a real glass has, and the composition may really crystallise or unmix.", "cell": "Number 5 of 6. One cell's values scatter about the glass's.", "atoms_in_the_cell": {"In": 24, "O": 60, "Sn": 12}, "structure": {"method": "A learned potential's quench, last relaxed in r²SCAN+rVV10 by our DFT code.", "cubic_cell_side_angstrom": 10.752, "positions_angstrom": {"In": [[3.25, 6.96, 3.89], [5.57, 9.35, 8.9], [8.82, 0.78, 2.46], [0.3, 1.42, 7.74], [2.52, 3.86, 9.32], [0.31, 7.95, 5.4], [3.95, 0.93, 0.05], [8.04, 4.79, 4.03], [0.13, 2.44, 3.94], [0.5, 0.66, 0.24], [5.48, 4.76, 1.27], [5.63, 1.12, 3.38], [0.07, 8.4, 2.02], [5.7, 8.92, 1.83], [8.57, 9.88, 7.24], [2.88, 7.55, 0.46], [0.02, 6.85, 8.78], [8.02, 4.06, 8.65], [3.02, 6.7, 6.98], [2.12, 9.52, 8.53], [8.33, 8.93, 10.29], [0.23, 4.59, 6.38], [7.99, 7.02, 6.83], [8.32, 6.06, 0.77]], "O": [[4.33, 7.46, 8.35], [9.91, 7.1, 3.48], [6.63, 7.7, 9.74], [4.16, 5.09, 2.97], [4.8, 0.0, 7.41], [1.54, 7.81, 9.76], [1.42, 8.06, 7.16], [3.69, 9.7, 9.98], [1.59, 0.93, 3.88], [10.02, 6.37, 6.77], [1.82, 0.16, 6.89], [6.59, 3.51, 4.83], [8.57, 2.7, 10.21], [9.7, 7.63, 0.39], [4.49, 4.27, 8.6], [9.32, 9.63, 2.96], [1.44, 9.77, 1.29], [9.66, 5.16, 9.67], [9.92, 4.9, 1.68], [6.56, 0.73, 5.25], [1.43, 6.16, 4.88], [7.35, 7.64, 1.96], [9.34, 0.89, 6.68], [6.69, 8.81, 6.9], [4.03, 5.59, 5.58], [7.29, 4.81, 2.18], [9.13, 8.21, 8.41], [7.58, 10.55, 8.91], [9.14, 0.04, 0.43], [6.84, 4.99, 10.34], [1.61, 5.23, 7.94], [10.05, 4.44, 4.41], [10.41, 2.1, 1.7], [3.13, 1.87, 8.93], [3.94, 0.0, 4.57], [0.54, 2.59, 9.47], [0.4, 10.56, 9.13], [6.88, 5.55, 7.69], [6.49, 9.98, 0.29], [9.1, 8.72, 5.55], [2.26, 1.47, 1.17], [6.34, 9.31, 3.85], [5.65, 1.56, 9.82], [1.05, 2.63, 5.99], [4.39, 6.17, 0.14], [6.81, 2.53, 7.61], [4.4, 0.05, 1.99], [3.97, 8.18, 5.5], [1.53, 8.79, 3.86], [3.78, 8.28, 2.28], [8.87, 2.02, 4.15], [1.57, 3.85, 3.31], [1.65, 4.23, 0.45], [1.61, 6.74, 2.04], [4.01, 2.5, 3.54], [7.0, 1.5, 1.83], [9.12, 3.58, 6.86], [7.44, 6.6, 4.82], [4.35, 3.14, 0.73], [4.05, 2.61, 6.19]], "Sn": [[2.64, 10.18, 2.9], [5.53, 6.05, 9.14], [8.11, 8.21, 3.78], [5.32, 9.67, 5.69], [7.42, 1.06, 10.54], [10.35, 3.64, 0.18], [4.64, 4.01, 4.72], [2.67, 1.29, 5.55], [7.89, 2.14, 5.95], [4.91, 2.17, 8.02], [2.8, 3.27, 1.91], [0.45, 5.54, 3.12]]}}, "density": {"method": "The volume that VASP's r²SCAN+rVV10 gave after the learned potential's quench.", "known_error": "It was 4% from the measured density (root mean square) in 45 oxide glasses and dense films.", "g_per_cm3": 6.87}, "thermal_conductivity": {"method": "Calculated by the harmonic theory of Allen and Feldman, in r²SCAN+rVV10 without spin, by our plane-wave PAW DFT code. That relaxed the cell's atoms again at its volume, to 0.003 eV/Å, and found its force constants by perturbation theory, at 500 eV and Γ. They were interpolated to 4×4×4 wavevectors, with the long-ranged forces of the Born charges. A mode's diffusivity sums its couplings to the others by the heat flux, and we gave that sum's delta function a Gaussian's standard deviation of 1 meV, which is four spacings of the lower half of the modes. The modes have Bose–Einstein statistics, and the structure is frozen at every temperature. Anharmonicity, the long free paths of sound waves, any electrons' heat and a film's interfaces are left out.", "known_error": "It usually reads low, and it failed its check on films. For about 55 bulk oxide glasses at room temperature, it gave a median 0.8 of the measured value, and 0.65 to 1.1 for eight in ten. About a quarter of those were measured as diffusivities, which we multiplied by our own heat capacities. For 19 oxide and nitride films the median was 0.8 too, but that range was 0.5 to 1.6, and it predicted the changes between one laboratory's films no better than assuming none. In–Zn and In–Ga–Zn oxides read 0.45 to 0.75, and no oxide of Hf or Zr could be checked. Other temperatures are nearly unchecked, and the cold values can be much lower still, as Si₃N₄'s was at 100 K.", "cautions": ["Some of these results are doubtful; see the notes after them."], "at_300_k_w_per_m_k": 0.809, "along_x_y_and_z_at_300_k_w_per_m_k": [0.806, 0.809, 0.812], "by_temperature_w_per_m_k": {"100 K": 0.454, "150 K": 0.596, "200 K": 0.695, "250 K": 0.762, "300 K": 0.809, "400 K": 0.865, "500 K": 0.896, "600 K": 0.913}, "notes_on_the_results": {"cautions": ["In this cell, the Bragg reflections are near or over our limit for a glass, so there may be some crystalline order."]}}, "dielectric_response": {"method": "Perturbation theory in r²SCAN+rVV10 by our DFT code, on a shifted 2×2×2 mesh, with the ions' part from the harmonic modes at Γ. One soft mode can dominate that part in a cell.", "known_error": "These weren't themselves checked against measurements. In 356 oxide cells both constants were a median 2% above those of a method in VASP, whose static constant erred by about 25% against measured oxides. That one was 1.6 to 1.8 times too high for five of nine films with much La or Zr, and only 0.4 to 0.6 of the four highest measured constants, those of Nb₂O₅, SrTa₂O₆, LaLuO₃ and a bismuth borate.", "electronic_dielectric_constant": 4.45, "static_dielectric_constant": 16.6, "mean_born_charges_e": {"In": 3.32, "O": -2.16, "Sn": 4.13}}, "run_times": ["r²SCAN+rVV10 relaxation, perturbation theory with a field and Allen–Feldman sums in our DFT code (96 atoms): 605 s on 16 vCPUs (AMD EPYC)."]}